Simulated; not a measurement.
{"formula": "Li2Np3PuS6", "space_group": "C2/m", "property": "magnetic ground state among collinear orders", "method": {"name": "r²SCAN", "program": "dft", "known_error": "On compounds of Ce, Yb and the actinides in our tests, it told rightly whether a magnet has a net moment or is an antiferromagnet in 29 of 41, and gave moments to 30 of 43 that have no magnetic order."}, "notes": ["The moments are spins alone, and a site's is that within a sphere whose radius is about 0.4 of its atom's shortest bond.", "A label such as Np1 counts that element's sites, in the structure's order.", "The values with spin–orbit coupling rest on a further run, with no atom moved and the spins started along c. All the others leave it out. A small change in an actinide's spin doesn't show that the coupling matters little.", "The polarisation is averaged over about 0.1 eV.", "A partly filled 5f shell has several states in r²SCAN, and a calculation can end in one that is up to 0.1 eV per atom above the lowest, with another gap and another ranking of the magnetic orders. In our tests, r²SCAN's volumes for metals with moments on uranium, plutonium or americium ran from 6% too small to 15% too large.", "The moments on neptunium and plutonium are the spins alone, without the orbital moment, which opposes the spin and is usually as large or larger. The real moments on neptunium and plutonium, and their order, may be quite different, and in many such metals they vanish. With five 5f electrons plutonium's real moment is about 1 μB at most, and with six it is zero, so a larger spin here doesn't mean a larger real moment.", "DFT can miss strong correlation in the 5f bands of neptunium and plutonium, so the real states at the Fermi level may be quite different.", "r²SCAN can give a metal moments that are too large, or that the real one lacks, and can choose the wrong order."], "caution": "Some of these results are doubtful; see the notes after them.", "structure": {"cell": {"a": 17.296, "b": 3.982, "c": 7.911, "beta": 102.16}, "sites": [["Li", "4i", 0.3238, 0, 0.1487], ["Np", "2a", 0, 0, 0], ["Np", "4i", 0.3328, 0, 0.6732], ["Pu", "2c", 0, 0, 0.5], ["S", "4i", 0.1681, 0, 0.076], ["S", "4i", 0.1679, 0, 0.5859], ["S", "4i", 0.4981, 0, 0.2504]], "relaxed_in": "r²SCAN", "starting_structure": "a calculated one from the Alexandria database"}, "values": {"magnetic_order": "ferromagnetic", "kind_of_order_is_decided_in_this_method": false, "net_moment_μB_per_formula_unit": 18.4, "magnetisation_T": 0.81, "site_moments_μB": {"Np1": 3.72, "Np2": 3.71, "Pu": 5.0, "S2": -0.03, "S3": -0.05}, "spin_polarisation_at_fermi_level_percent": 42, "with_spin_orbit": {"sizes_of_spin_moments_μB": {"Np": 3.56, "Pu": 4.79}, "net_spin_moment_μB_per_formula_unit": 17.88}, "without_it_on_the_same_k_points": {"sizes_of_spin_moments_μB": {"Np": 3.71, "Pu": 5.0}, "net_spin_moment_μB_per_formula_unit": 18.43}, "list_of_orders": [{"order": "parallel spins", "energy_meV_per_magnetic_atom": 0}, {"order": "spins opposed in none of the Np1–Pu pairs at 3.96 Å, half of the Np1–Np1 pairs at 3.98 Å, 1/4 of the Np2–Np2 pairs at 4.04 Å, half of the Np1–Pu pairs at 5.61 Å and half of the Np2–Pu pairs at 5.63 Å", "energy_meV_per_magnetic_atom": 5.5}, {"order": "spins opposed in none of the Np1–Pu pairs at 3.96 Å, none of the Np1–Np1 pairs at 3.98 Å, all of the Np2–Np2 pairs at 4.04 Å, none of the Np1–Pu pairs at 5.61 Å and all of the Np2–Pu pairs at 5.63 Å", "energy_meV_per_magnetic_atom": 34}, {"order": "spins opposed in none of the Np1–Pu pairs at 3.96 Å, all of the Np1–Np1 pairs at 3.98 Å, half of the Np2–Np2 pairs at 4.04 Å, all of the Np1–Pu pairs at 5.61 Å and all of the Np2–Pu pairs at 5.63 Å", "energy_meV_per_magnetic_atom": 39}, {"order": "Np opposed to Pu (spins opposed in all of the Np1–Pu pairs at 3.96 Å, none of the Np1–Np1 pairs at 3.98 Å, none of the Np2–Np2 pairs at 4.04 Å, all of the Np1–Pu pairs at 5.61 Å and all of the Np2–Pu pairs at 5.63 Å)", "energy_meV_per_magnetic_atom": 134}]}, "ground_state": {"method": "r²SCAN", "program": "dft", "energy_above_hull_meV_per_atom": 34}, "notes_on_the_results": {"notes": ["By their coarse meshes of k-points, the list's energies can be several meV off.", "The magnetic order is undecided, since the lowest states are too close to rank with confidence. One of them has opposed spins and no net moment, and the values are for another. The pairs that S bridges at over 140° are Np–S–Pu at 5.61 Å (179°) and 5.63 Å (180°).", "No state is clearly lower than this one, of those found from 14 collinear starts. The list's distances and energies, per Np or Pu atom, are from rougher runs with fewer k-points, on the structure relaxed from parallel spins. With the two compared states relaxed and with the full k-points, the best other state (spins opposed in none of the Np1–Pu pairs at 3.96 Å, none of Np1–Np1 at 3.98 Å, all of Np2–Np2 at 4.04 Å, none of Np1–Pu at 5.61 Å and all of Np2–Pu at 5.63 Å) lies 0.1 meV per Np or Pu atom lower. That is so slight that parallel spins are shown by convention. The list leaves out further states, from +35 up."]}}